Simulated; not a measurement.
{"material": "amorphous SiO₂/largely crystalline HfO₂ with an oxide layer of 75% Ta and 25% Be", "family": "dipole layers between amorphous silica and largely crystalline hafnia", "design": {"dopant": "Ta", "codopant": "Be", "share": 25}, "added_cations_1e14_per_cm2": {"Be": 1.81, "Ta": 5.44}, "method": "Learned potentials made this structure. NEP89 quenched the two films, and PET-MAD relaxed them, and then, with every mass set to 25 u, melted the middle of the stack at 5000 K, held it at 3200 K for 4.5 ps, cooled it to 1400 K in 9 ps and then to 100 K, and relaxed it. r²SCAN at 500 eV (PAW, Γ point, dipole correction) then relaxed it for up to 12 steps, towards 0.12 eV/Å. Atoms tagged 0 stayed where the potentials put them, and those tagged 2 moved as one body. The undoped stacks' and crystalline oxides' values were calculated beforehand in the DFT code, with the same PAW files. A threshold shift is the vacuum step of a blank, which is the same stack with a layer of HfO₂, less this stack's.", "check_against_measurements": "This method missed its check: for six elements, differences between mean shifts were 0.32 V off, where 0.25 was allowed and predicting no change gives 0.44. That supports a large change's direction, and not its size. The other quantities are unchecked. No measured shift was compared for Be.", "limits": "There is no silicon channel, gate metal or fixed charge, and the layer was put at the interface by hand. The potentials have no explicit long-range electrostatics. PET-MAD's energies favour large dipoles more than r²SCAN's do, so it probably exaggerates differences between layers. The slab's free faces can set its gap. The melt's height is fixed by an assumed volume for each oxide, which the added thickness mostly repeats.", "note": "This is one small glass. Its step scatters from glass to glass by 0.6 to 1.2 V, depending on the layer, so only the mean of many is a prediction. A state's shares are as the DFT code divides it among the atoms, and another division would give other shares.", "zero_of_the_shifts": "The blank only adds HfO₂ to HfO₂, which should shift nothing, yet its vacuum step lies 0.26 ± 0.05 V from that of the stack with no layer, for an unknown cause. So the zero of these shifts is unsure by about that much, and those from the blank were mostly more negative than the measured ones. This layer's mean shift is negative from the blank and positive from the stack with no layer, so the calculation doesn't show which way it moves a threshold.", "threshold_shift_of_all_cells_V": {"mean": -0.051, "standard_error": 0.069, "cells": 128, "mean_from_the_stack_with_no_layer": 0.214}, "r2SCAN": {"vacuum_step_hafnia_less_silica_eV": -1.706, "slab_gap_eV": 3.962, "highest_filled_state_shares": {"Si": 0.0, "O": 0.94, "Hf": 0.05, "Ta": 0.0, "Be": 0.0}, "lowest_empty_state_shares": {"Si": 0.0, "O": 0.4, "Hf": 0.59, "Ta": 0.01, "Be": 0.0}, "threshold_shift_V": -0.269, "largest_force_left_eV_per_angstrom": 0.061, "dopants": {"Be": {"effective_coordination_number": 3.2, "oxygen_bond_angstrom": 1.579, "share_of_its_oxygens_on_Si": 0.43, "share_of_its_oxygens_on_Hf": 0.57}, "Ta": {"effective_coordination_number": 4.66, "oxygen_bond_angstrom": 1.915, "share_of_its_oxygens_on_Si": 0.41, "share_of_its_oxygens_on_Hf": 0.52}}, "Si_O_Si_bridges": 41, "oxygens_on_one_Si": 14, "O_O_bonds": 0}, "structure_from_the_learned_potentials": {"cell_angstrom": [10.5, 10.5, 29.0], "elements": "Si Si O O O Si O Si Si O O Si O O Si O O O O O O Si O O Si Si Si Si O O O Si O O O O Si O Si O O O O O Si O O O Si O O Si O Si O O Si O O O Si O Si O O O O O Si O Si O O O O Hf O Hf O Hf O O Hf O Hf Hf O O Hf O O O Hf O Hf O Hf O O O Hf O Hf O Hf Hf O Hf O O O O O O O O O O O O Hf O O O O Hf Hf O O Hf O O O Hf Hf Hf O Hf O O Hf O O O Ta O O O Ta Ta O O O Ta O O Be Ta O O O Ta O O O O Be O O", "tags": "0110110001000111101101101011110110011101111111001001001110100000110001002121111122221222211212122111112211122121112121212212121212222122211122111111111111111111111111111", "positions_angstrom": [[5.265, 9.789, 6.1], [7.523, 5.793, 9.178], [4.294, 5.413, 15.237], [4.364, 3.748, 6.504], [7.044, 6.767, 12.363], [8.523, 6.613, 12.989], [2.082, 4.79, 7.155], [4.171, 7.804, 8.113], [0.012, 1.104, 6.827], [4.789, 1.132, 11.606], [4.382, 6.175, 7.832], [0.307, 8.926, 5.835], [2.952, 1.602, 7.31], [10.181, 1.302, 12.652], [10.432, 8.163, 11.054], [7.997, 2.862, 13.065], [1.063, 4.793, 10.769], [5.263, 8.869, 7.477], [9.596, 3.036, 10.82], [9.648, 9.585, 11.597], [6.665, 4.502, 8.625], [3.203, 7.435, 11.042], [1.766, 2.93, 9.036], [0.81, 10.486, 5.938], [10.016, 10.245, 13.104], [8.231, 9.89, 6.072], [2.108, 10.374, 13.99], [6.201, 7.664, 11.296], [8.33, 7.27, 14.467], [4.893, 3.064, 13.724], [0.596, 0.721, 8.325], [2.702, 4.409, 10.763], [8.956, 5.086, 13.254], [3.448, 6.298, 5.464], [4.139, 8.991, 5.174], [6.913, 9.073, 11.107], [3.206, 1.417, 11.428], [6.106, 3.313, 10.966], [2.056, 1.378, 8.643], [2.554, 0.6, 12.635], [9.667, 8.103, 9.616], [3.325, 9.74, 14.833], [6.428, 6.805, 9.885], [1.955, 4.554, 20.388], [10.062, 4.454, 10.207], [2.808, 2.996, 11.591], [1.498, 8.148, 5.044], [10.365, 4.466, 8.631], [8.96, 2.117, 11.96], [6.758, 9.815, 5.413], [2.825, 8.132, 7.255], [5.517, 3.634, 9.495], [8.307, 6.558, 7.924], [2.994, 7.885, 5.647], [3.688, 7.992, 9.605], [2.735, 0.785, 9.982], [6.81, 3.756, 16.849], [8.932, 0.849, 6.464], [9.785, 7.16, 12.133], [9.318, 9.075, 5.146], [3.603, 5.219, 6.725], [0.397, 2.699, 6.716], [4.455, 2.186, 7.111], [5.073, 0.924, 6.274], [3.975, 4.24, 9.679], [8.71, 5.39, 10.264], [5.297, 2.321, 8.51], [10.45, 8.149, 7.253], [1.056, 3.74, 7.825], [4.627, 7.832, 11.819], [9.045, 8.014, 8.083], [8.076, 9.159, 7.505], [2.13, 5.735, 23.896], [8.839, 10.097, 14.156], [9.126, 5.735, 23.893], [0.557, 0.189, 19.632], [8.842, 7.134, 20.129], [3.773, 5.316, 19.614], [1.217, 0.476, 17.758], [7.836, 1.199, 20.034], [9.119, 2.926, 23.952], [2.125, 0.485, 23.902], [0.377, 1.777, 23.53], [0.381, 0.523, 21.947], [1.155, 5.186, 16.621], [9.132, 9.614, 22.433], [9.131, 0.486, 23.904], [0.376, 3.249, 22.144], [3.878, 7.025, 23.528], [1.344, 0.883, 14.986], [5.859, 1.511, 20.044], [5.627, 8.175, 23.956], [8.514, 8.629, 18.739], [5.623, 0.484, 23.889], [3.727, 8.626, 19.389], [7.386, 0.518, 21.946], [2.129, 4.362, 22.425], [0.304, 5.531, 18.566], [1.715, 1.909, 19.979], [2.127, 3.84, 15.409], [7.555, 5.461, 19.691], [4.66, 6.937, 18.65], [9.123, 4.36, 22.427], [7.364, 5.771, 21.946], [0.437, 6.868, 19.976], [3.757, 1.715, 20.0], [3.963, 3.369, 19.194], [5.621, 4.365, 22.429], [2.13, 2.927, 23.953], [8.122, 8.862, 16.664], [2.128, 8.177, 23.954], [2.429, 7.142, 19.959], [9.666, 1.86, 19.552], [5.408, 9.336, 20.282], [7.382, 8.495, 22.144], [9.154, 4.369, 20.348], [5.623, 5.733, 23.907], [7.222, 5.064, 15.872], [3.866, 0.516, 21.941], [7.552, 2.641, 15.87], [5.628, 9.606, 22.425], [5.62, 2.925, 23.953], [2.214, 9.759, 20.318], [3.879, 8.492, 22.136], [4.219, 0.278, 18.568], [3.873, 1.776, 23.522], [7.666, 0.382, 15.56], [3.875, 3.239, 22.128], [9.777, 5.216, 15.856], [7.377, 7.024, 23.53], [0.381, 8.495, 22.134], [0.382, 5.772, 21.941], [7.37, 3.245, 22.134], [0.412, 3.526, 19.527], [0.381, 7.029, 23.524], [2.129, 9.613, 22.427], [3.882, 5.768, 21.945], [3.78, 6.821, 16.632], [9.276, 0.854, 16.725], [2.972, 5.287, 17.712], [7.373, 1.779, 23.524], [9.133, 8.175, 23.956], [0.039, 8.603, 18.849], [3.575, 1.716, 16.16], [3.986, 3.604, 15.34], [6.5, 0.861, 13.93], [1.927, 6.833, 15.943], [7.228, 10.346, 18.719], [7.392, 7.156, 16.107], [8.79, 4.022, 14.821], [1.588, 8.031, 11.106], [3.143, 5.859, 11.39], [9.092, 9.994, 20.326], [0.434, 1.609, 16.449], [0.636, 3.195, 17.553], [5.246, 3.517, 16.81], [7.998, 10.041, 11.25], [6.091, 2.09, 12.594], [5.723, 4.912, 20.317], [3.393, 8.781, 17.369], [7.578, 6.79, 18.05], [4.035, 10.479, 16.505], [7.448, 3.922, 18.306], [5.665, 7.573, 15.908], [5.833, 10.42, 16.31], [10.073, 2.754, 14.986], [5.723, 0.036, 19.283], [0.86, 9.433, 13.51], [7.833, 1.062, 11.406]]}, "structure_after_r2SCAN": {"cell_angstrom": [10.5, 10.5, 29.0], "elements": "Si Si O O O Si O Si Si O O Si O O Si O O O O O O Si O O Si Si Si Si O O O Si O O O O Si O Si O O O O O Si O O O Si O O Si O Si O O Si O O O Si O Si O O O O O Si O Si O O O O Hf O Hf O Hf O O Hf O Hf Hf O O Hf O O O Hf O Hf O Hf O O O Hf O Hf O Hf Hf O Hf O O O O O O O O O O O O Hf O O O O Hf Hf O O Hf O O O Hf Hf Hf O Hf O O Hf O O O Ta O O O Ta Ta O O O Ta O O Be Ta O O O Ta O O O O Be O O", "tags": "0110110001000111101101101011110110011101111111001001001110100000110001002121111122221222211212122111112211122121112121212212121212222122211122111111111111111111111111111", "positions_angstrom": [[5.265, 9.789, 6.1], [7.53, 5.791, 9.179], [4.491, 5.558, 15.214], [4.364, 3.748, 6.504], [7.081, 6.793, 12.366], [8.575, 6.671, 12.953], [2.082, 4.79, 7.155], [4.171, 7.804, 8.113], [0.012, 1.104, 6.827], [4.853, 1.175, 11.617], [4.382, 6.175, 7.832], [0.307, 8.926, 5.835], [2.952, 1.602, 7.31], [10.292, 1.331, 12.638], [10.482, 8.192, 11.022], [8.108, 2.894, 13.09], [1.103, 4.814, 10.749], [5.263, 8.869, 7.477], [9.657, 3.055, 10.827], [9.734, 9.614, 11.599], [6.665, 4.502, 8.625], [3.241, 7.456, 11.048], [1.766, 2.929, 9.031], [0.81, 10.486, 5.938], [10.128, 10.28, 13.096], [8.231, 9.89, 6.072], [2.219, 10.418, 13.977], [6.244, 7.693, 11.295], [8.451, 7.387, 14.408], [5.039, 3.165, 13.709], [0.596, 0.721, 8.325], [2.739, 4.428, 10.778], [8.996, 5.147, 13.226], [3.448, 6.298, 5.464], [4.139, 8.991, 5.174], [6.985, 9.091, 11.12], [3.27, 1.442, 11.409], [6.178, 3.327, 10.949], [2.056, 1.378, 8.643], [2.615, 0.596, 12.59], [9.681, 8.13, 9.608], [3.474, 9.839, 14.806], [6.454, 6.817, 9.894], [2.112, 4.811, 20.332], [10.09, 4.476, 10.207], [2.85, 3.014, 11.6], [1.498, 8.148, 5.044], [10.365, 4.466, 8.631], [9.047, 2.139, 11.98], [6.758, 9.815, 5.413], [2.825, 8.132, 7.255], [5.539, 3.629, 9.495], [8.307, 6.558, 7.924], [2.994, 7.885, 5.647], [3.706, 8.001, 9.604], [2.781, 0.811, 9.971], [6.975, 3.889, 16.857], [8.932, 0.849, 6.464], [9.838, 7.18, 12.086], [9.318, 9.075, 5.146], [3.603, 5.219, 6.725], [0.397, 2.699, 6.716], [4.455, 2.186, 7.111], [5.073, 0.924, 6.274], [4.004, 4.248, 9.692], [8.727, 5.397, 10.26], [5.297, 2.321, 8.51], [10.45, 8.149, 7.253], [1.056, 3.74, 7.825], [4.667, 7.864, 11.81], [9.045, 8.014, 8.083], [8.076, 9.159, 7.505], [2.325, 5.975, 23.847], [8.936, 10.171, 14.134], [9.321, 5.975, 23.843], [0.749, 0.404, 19.592], [9.034, 7.348, 20.082], [3.95, 5.523, 19.556], [1.435, 0.666, 17.734], [8.016, 1.416, 19.963], [9.314, 3.166, 23.903], [2.32, 0.725, 23.853], [0.572, 2.017, 23.481], [0.576, 0.763, 21.897], [1.322, 5.348, 16.533], [9.328, 9.854, 22.383], [9.326, 0.726, 23.854], [0.571, 3.49, 22.094], [4.073, 7.265, 23.479], [1.493, 0.972, 14.952], [6.039, 1.713, 19.985], [5.823, 8.415, 23.906], [8.719, 8.826, 18.692], [5.818, 0.725, 23.839], [3.923, 8.828, 19.342], [7.581, 0.758, 21.897], [2.324, 4.603, 22.376], [0.477, 5.729, 18.469], [1.895, 2.134, 19.939], [2.297, 4.008, 15.321], [7.743, 5.665, 19.654], [4.841, 7.139, 18.597], [9.318, 4.6, 22.377], [7.559, 6.011, 21.897], [0.626, 7.031, 19.912], [3.944, 1.902, 19.945], [4.116, 3.574, 19.168], [5.816, 4.605, 22.38], [2.325, 3.167, 23.904], [8.28, 9.012, 16.618], [2.323, 8.417, 23.905], [2.603, 7.367, 19.904], [9.846, 2.083, 19.487], [5.614, 9.552, 20.231], [7.578, 8.736, 22.094], [9.368, 4.615, 20.3], [5.818, 5.973, 23.858], [7.394, 5.193, 15.889], [4.061, 0.756, 21.892], [7.728, 2.758, 15.904], [5.824, 9.846, 22.376], [5.816, 3.165, 23.904], [2.415, 9.998, 20.272], [4.074, 8.732, 22.086], [4.407, 0.455, 18.52], [4.068, 2.016, 23.473], [7.816, 0.475, 15.562], [4.07, 3.479, 22.078], [9.936, 5.354, 15.787], [7.572, 7.264, 23.481], [0.576, 8.736, 22.084], [0.578, 6.012, 21.892], [7.566, 3.485, 22.084], [0.604, 3.726, 19.454], [0.576, 7.269, 23.475], [2.325, 9.853, 22.378], [4.077, 6.008, 21.895], [3.933, 7.003, 16.562], [9.48, 0.965, 16.683], [3.135, 5.478, 17.651], [7.569, 2.019, 23.475], [9.328, 8.415, 23.906], [0.223, 8.794, 18.792], [3.7, 1.88, 16.146], [4.155, 3.754, 15.31], [6.606, 0.924, 13.942], [2.107, 6.987, 15.838], [7.417, 10.56, 18.646], [7.556, 7.292, 16.072], [8.926, 4.12, 14.81], [1.634, 8.065, 11.097], [3.176, 5.882, 11.402], [9.279, 10.214, 20.267], [0.618, 1.755, 16.403], [0.837, 3.362, 17.491], [5.411, 3.65, 16.797], [8.073, 10.058, 11.265], [6.184, 2.118, 12.583], [5.905, 5.138, 20.275], [3.52, 8.956, 17.342], [7.769, 6.959, 18.014], [4.166, 10.635, 16.463], [7.615, 4.066, 18.318], [5.839, 7.729, 15.868], [5.967, 10.551, 16.302], [10.238, 2.876, 14.945], [5.91, 0.246, 19.221], [0.958, 9.47, 13.55], [7.916, 1.081, 11.433]]}, "run_times": ["melt and quench of 2 cells with the learned potential PET-MAD, 64 runs (169 atoms): 2,091 to 5,476 s each on 4 vCPUs (AMD EPYC, Intel Xeon).", "r²SCAN relaxation, 128 runs (169 atoms): 141 to 1,250 s each on 16 vCPUs (AMD EPYC, Intel Xeon).", "HSE06 single point, 4 runs (169 atoms): 439 to 1,078 s each on 16 vCPUs (AMD EPYC, Intel Xeon)."]}